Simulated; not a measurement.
{"series": "GaN with n Mg on cation sites and n Si on cation sites, in a cell of 48 formula units, as a film at -2% strain", "what_changes": "the number n", "about": "These values are gathered from the members' own records, and the series may have further members that aren't given here. A pair of members is compared in the methods that have both. The methods disagree on it if two put it in opposite orders, each by more than any stated margin, and it's otherwise too close to tell if one is within that margin. Signs are counted likewise. A percentage is null where the mean size is within the margin. Agreement between methods doesn't show that they're right.", "quantities": [{"quantity": "the wurtzite phase's gap, in eV", "methods_and_checks": ["DFT, from structures that the learned potential PET-MAD proposed. Each semilocal functional has its own relaxations, and any other method is a single point on those of r²SCAN+rVV10. A film is a bulk cell, strained from its own composition's stress-free wurtzite phase. The gap counts a defect's level. The nearest checks against measurements follow. The HSE06 gap, against AlScN, AlBN, AlYN and ZnMgO films: 12% off on 13 values (mark 10%); the changes are 39% off; 7 of 8 go the right way. This missed our marks."], "members": [{"member": "n = 0 (Ga48N48)", "r²SCAN+rVV10": 2.44, "r²SCAN": 2.43, "PBEsol": 1.95, "LDA": 2.18, "HSE06": 3.35, "G₀W₀@r²SCAN": 3.72}, {"member": "n = 4 (Ga40Mg4Si4N48)", "r²SCAN+rVV10": 2.31, "r²SCAN": 2.31, "PBEsol": 1.81, "LDA": 2.03, "HSE06": 3.22}, {"member": "n = 8 (Ga32Mg8Si8N48)", "r²SCAN+rVV10": 2.19, "r²SCAN": 2.19, "PBEsol": 1.68, "LDA": 1.9, "HSE06": 3.1}], "agreement": {"margin": 0.03, "all methods": {"on_each_member's_sign": {"agree": 3, "disagree": 0}, "on_each_pair's_order": {"agree": 3, "disagree": 0}}, "r²SCAN against r²SCAN+rVV10": {"on_each_member's_sign": {"agree": 3, "disagree": 0}, "on_each_pair's_order": {"agree": 3, "disagree": 0}, "mean_difference": -0.00333, "mean_absolute_difference_as_percent_of_the_mean_size": 0.1, "mean_absolute_difference_in_changes_between_members_as_percent_of_their_mean_size": 4.0}, "PBEsol against r²SCAN+rVV10": {"on_each_member's_sign": {"agree": 3, "disagree": 0}, "on_each_pair's_order": {"agree": 3, "disagree": 0}, "mean_difference": -0.5, "mean_absolute_difference_as_percent_of_the_mean_size": 21.6, "mean_absolute_difference_in_changes_between_members_as_percent_of_their_mean_size": 8.0}, "LDA against r²SCAN+rVV10": {"on_each_member's_sign": {"agree": 3, "disagree": 0}, "on_each_pair's_order": {"agree": 3, "disagree": 0}, "mean_difference": -0.277, "mean_absolute_difference_as_percent_of_the_mean_size": 12.0, "mean_absolute_difference_in_changes_between_members_as_percent_of_their_mean_size": 12.0}, "HSE06 against r²SCAN+rVV10": {"on_each_member's_sign": {"agree": 3, "disagree": 0}, "on_each_pair's_order": {"agree": 3, "disagree": 0}, "mean_difference": 0.91, "mean_absolute_difference_as_percent_of_the_mean_size": 39.3, "mean_absolute_difference_in_changes_between_members_as_percent_of_their_mean_size": 0.0}}}, {"quantity": "the barrier to uniform reversal by the layered hexagonal structure, in meV per formula unit", "methods_and_checks": ["DFT, from structures that the learned potential PET-MAD proposed. Each semilocal functional has its own relaxations, and any other method is a single point on those of r²SCAN+rVV10. A film is a bulk cell, strained from its own composition's stress-free wurtzite phase. A barrier is its top over the starting state, so it leaves out the larger climb from any lower structure on the way. Barriers have no measured values. The nearest checks against measurements follow, for r²SCAN+rVV10. The steepest slope of a uniform reversal's energy against its polarisation, in stress-free cells, against alloy films' coercive fields: 4.0 times as large on 9 values (mark 50%). This missed our marks. In clamped AlScN it's 6 times. Films switch by nuclei and moving walls. That slope's relative changes, against those of coercive fields: the changes are 39% off; 12 of 14 go the right way. This met our marks."], "members": [{"member": "n = 0 (Ga48N48)", "r²SCAN+rVV10": 705.4, "r²SCAN": 683.9, "PBEsol": 672.4, "LDA": 710.8, "HSE06": 693.9, "RPA@r²SCAN": 721.7}, {"member": "n = 4 (Ga40Mg4Si4N48)", "r²SCAN+rVV10": 652.7, "r²SCAN": 638.8, "PBEsol": 620.3, "LDA": 650.2, "HSE06": 651.0}, {"member": "n = 8 (Ga32Mg8Si8N48)", "r²SCAN+rVV10": 620.6, "r²SCAN": 605.0, "PBEsol": 591.4, "LDA": 619.7, "HSE06": 616.3}], "agreement": {"margin": 2.0, "all methods": {"on_each_member's_sign": {"agree": 3, "disagree": 0}, "on_each_pair's_order": {"agree": 3, "disagree": 0}}, "r²SCAN against r²SCAN+rVV10": {"on_each_member's_sign": {"agree": 3, "disagree": 0}, "on_each_pair's_order": {"agree": 3, "disagree": 0}, "mean_difference": -17.0, "mean_absolute_difference_as_percent_of_the_mean_size": 2.6, "mean_absolute_difference_in_changes_between_members_as_percent_of_their_mean_size": 9.0}, "PBEsol against r²SCAN+rVV10": {"on_each_member's_sign": {"agree": 3, "disagree": 0}, "on_each_pair's_order": {"agree": 3, "disagree": 0}, "mean_difference": -31.5, "mean_absolute_difference_as_percent_of_the_mean_size": 4.8, "mean_absolute_difference_in_changes_between_members_as_percent_of_their_mean_size": 4.5}, "LDA against r²SCAN+rVV10": {"on_each_member's_sign": {"agree": 3, "disagree": 0}, "on_each_pair's_order": {"agree": 3, "disagree": 0}, "mean_difference": 0.667, "mean_absolute_difference_as_percent_of_the_mean_size": 0.4, "mean_absolute_difference_in_changes_between_members_as_percent_of_their_mean_size": 9.3}, "HSE06 against r²SCAN+rVV10": {"on_each_member's_sign": {"agree": 3, "disagree": 0}, "on_each_pair's_order": {"agree": 3, "disagree": 0}, "mean_difference": -5.83, "mean_absolute_difference_as_percent_of_the_mean_size": 0.9, "mean_absolute_difference_in_changes_between_members_as_percent_of_their_mean_size": 11.6}}}, {"quantity": "the barrier on the lowest free path found, in meV per formula unit", "methods_and_checks": ["DFT, from structures that the learned potential PET-MAD proposed. Each semilocal functional has its own relaxations, and any other method is a single point on those of r²SCAN+rVV10. A film is a bulk cell, strained from its own composition's stress-free wurtzite phase. A barrier is its top over the starting state, so it leaves out the larger climb from any lower structure on the way. On a free path the rows of atoms needn't reverse in step, so its barrier depends on the cell's size. The main method is r²SCAN+rVV10. The other methods have only the saddle that is highest in the main one. Barriers have no measured values. The nearest checks against measurements follow, for r²SCAN+rVV10. The steepest slope of a uniform reversal's energy against its polarisation, in stress-free cells, against alloy films' coercive fields: 4.0 times as large on 9 values (mark 50%). This missed our marks. In clamped AlScN it's 6 times. Films switch by nuclei and moving walls. That slope's relative changes, against those of coercive fields: the changes are 39% off; 12 of 14 go the right way. This met our marks."], "members": [{"member": "n = 0 (Ga48N48)", "r²SCAN+rVV10": 141.5, "r²SCAN": 133.8, "PBEsol": 132.8, "LDA": 142.3, "HSE06": 131.4}, {"member": "n = 4 (Ga40Mg4Si4N48)", "r²SCAN+rVV10": 114.5, "r²SCAN": 107.8, "PBEsol": 108.1, "LDA": 115.7, "HSE06": 104.9}, {"member": "n = 8 (Ga32Mg8Si8N48)", "r²SCAN+rVV10": 113.2, "r²SCAN": 107.3, "PBEsol": 106.5, "LDA": 113.2, "HSE06": 105.3}], "agreement": {"margin": 2.0, "all methods": {"on_each_member's_sign": {"agree": 3, "disagree": 0}, "on_each_pair's_order": {"agree": 2, "disagree": 0, "too_close_to_tell": 1}}, "r²SCAN against r²SCAN+rVV10": {"on_each_member's_sign": {"agree": 3, "disagree": 0}, "on_each_pair's_order": {"agree": 2, "disagree": 0, "too_close_to_tell": 1}, "mean_difference": -6.77, "mean_absolute_difference_as_percent_of_the_mean_size": 5.5, "mean_absolute_difference_in_changes_between_members_as_percent_of_their_mean_size": 6.4}, "PBEsol against r²SCAN+rVV10": {"on_each_member's_sign": {"agree": 3, "disagree": 0}, "on_each_pair's_order": {"agree": 2, "disagree": 0, "too_close_to_tell": 1}, "mean_difference": -7.27, "mean_absolute_difference_as_percent_of_the_mean_size": 5.9, "mean_absolute_difference_in_changes_between_members_as_percent_of_their_mean_size": 8.1}, "LDA against r²SCAN+rVV10": {"on_each_member's_sign": {"agree": 3, "disagree": 0}, "on_each_pair's_order": {"agree": 2, "disagree": 0, "too_close_to_tell": 1}, "mean_difference": 0.667, "mean_absolute_difference_as_percent_of_the_mean_size": 0.5, "mean_absolute_difference_in_changes_between_members_as_percent_of_their_mean_size": 4.2}, "HSE06 against r²SCAN+rVV10": {"on_each_member's_sign": {"agree": 3, "disagree": 0}, "on_each_pair's_order": {"agree": 2, "disagree": 0, "too_close_to_tell": 1}, "mean_difference": -9.2, "mean_absolute_difference_as_percent_of_the_mean_size": 7.5, "mean_absolute_difference_in_changes_between_members_as_percent_of_their_mean_size": 7.8}}}, {"quantity": "the polarisation that reverses by the layered hexagonal structure, in μC/cm²", "methods_and_checks": ["DFT, from structures that the learned potential PET-MAD proposed. Each semilocal functional has its own relaxations, and any other method is a single point on those of r²SCAN+rVV10. A film is a bulk cell, strained from its own composition's stress-free wurtzite phase. The nearest checks against measurements follow, for r²SCAN+rVV10. The polarisation, against the remanent one of AlScN, AlBN, AlYN, AlGdN, GaScN and ZnMgO films: 7% off on 15 values (mark 10%); the changes are 37% off; 6 of 6 go the right way. This met our marks."], "members": [{"member": "n = 0 (Ga48N48)", "r²SCAN+rVV10": 142.6, "r²SCAN": 142.0, "PBEsol": 141.9, "LDA": 145.2}, {"member": "n = 4 (Ga40Mg4Si4N48)", "r²SCAN+rVV10": 143.4, "r²SCAN": 142.6, "PBEsol": 142.9, "LDA": 146.0}, {"member": "n = 8 (Ga32Mg8Si8N48)", "r²SCAN+rVV10": 143.2, "r²SCAN": 142.3, "PBEsol": 142.6, "LDA": 145.6}], "agreement": {"margin": 0.3, "all methods": {"on_each_member's_sign": {"agree": 3, "disagree": 0}, "on_each_pair's_order": {"agree": 1, "disagree": 0, "too_close_to_tell": 2}}, "r²SCAN against r²SCAN+rVV10": {"on_each_member's_sign": {"agree": 3, "disagree": 0}, "on_each_pair's_order": {"agree": 1, "disagree": 0, "too_close_to_tell": 2}, "mean_difference": -0.767, "mean_absolute_difference_as_percent_of_the_mean_size": 0.5, "mean_absolute_difference_in_changes_between_members_as_percent_of_their_mean_size": 37.5}, "PBEsol against r²SCAN+rVV10": {"on_each_member's_sign": {"agree": 3, "disagree": 0}, "on_each_pair's_order": {"agree": 2, "disagree": 0, "too_close_to_tell": 1}, "mean_difference": -0.6, "mean_absolute_difference_as_percent_of_the_mean_size": 0.4, "mean_absolute_difference_in_changes_between_members_as_percent_of_their_mean_size": 25.0}, "LDA against r²SCAN+rVV10": {"on_each_member's_sign": {"agree": 3, "disagree": 0}, "on_each_pair's_order": {"agree": 2, "disagree": 0, "too_close_to_tell": 1}, "mean_difference": 2.53, "mean_absolute_difference_as_percent_of_the_mean_size": 1.8, "mean_absolute_difference_in_changes_between_members_as_percent_of_their_mean_size": 25.0}}}]}